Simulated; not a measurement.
{"formula": "BiCuGe2S6", "space_group": "C2/c", "property": "band gap", "method": {"name": "HSE06, without phonons or spin–orbit coupling, but for the values that name the coupling", "program": "dft", "known_error": "In our tests on 56 compounds of Tl, Pb or Bi, HSE06 without spin–orbit coupling missed the measured gap by 0.5 eV on average, and was usually too wide."}, "notes": ["The change that spin–orbit coupling makes to the gap is from HSE06 made self-consistent with it.", "In our tests on 16 gaps under 4 eV, HSE06 with the coupling was 0.2 eV narrower than measured on average, and it can be 1 eV narrower in an ionic crystal.", "Coordinates of k are in the reciprocal axes of the conventional cell."], "structure": {"cell": {"a": 12.609, "b": 11.704, "c": 6.63, "beta": 109.69}, "sites": [["Bi", "4e", 0, 0.1293, 0.25], ["Cu", "4e", 0, 0.7657, 0.25], ["Ge", "8f", 0.1943, 0.4259, 0.2257], ["S", "8f", 0.1176, 0.0751, 0.6779], ["S", "8f", 0.1312, 0.2587, 0.073], ["S", "8f", 0.1298, 0.4259, 0.5034]], "relaxed_in": "r²SCAN", "starting_structure": "a calculated one from the Alexandria database"}, "values": {"band_gap_eV": 1.71, "gap_type": "indirect", "valence_top_at": "zone-boundary point k = (1, 0, 0)", "conduction_bottom_at": "zone-boundary point k = (0.5, 0.5, −0.5)", "least_direct_gap_eV": 1.99, "least_direct_gap_at": "zone-boundary point k = (1, 0, 0)", "band_gap_with_spin_orbit_eV": 1.4, "least_direct_gap_with_spin_orbit_eV": 1.53}, "ground_state": {"method": "r²SCAN", "program": "dft", "energy_above_hull_meV_per_atom": 100, "band_gap_eV": 1.08, "band_gap_with_spin_orbit_eV": 0.83, "magnetic_order": "none"}, "run_times": {"this_property": ["HSE06 single point with band energies (20 atoms, 36 k-points, bands at 7 k-points): 34 s on 32 vCPUs (AMD EPYC).", "HSE06 single point with band energies (20 atoms, 12 k-points, bands at 1 k-point): 22 s on 16 vCPUs (AMD EPYC).", "HSE06+SOC single point with band energies (20 atoms, 12 k-points, bands at 1 k-point): 79 s on 32 vCPUs (Intel Xeon).", "Together these used 66 vCPU-minutes."]}}